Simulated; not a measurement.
{"formula": "Sr2VO3(PO4)", "space_group": "Cm", "property": "band gap", "method": {"name": "HSE06, without phonons or spin–orbit coupling, but for the values that name the coupling", "program": "dft"}, "notes": ["Coordinates of k are in the reciprocal axes of the conventional cell."], "values": {"band_gap_eV": 4.99, "gap_type": "indirect", "valence_top_at": "zone-boundary point k = (0, 0, 0.5)", "conduction_bottom_at": "zone-boundary point k = (0, 1, 0.5)", "least_direct_gap_eV": 5.06, "least_direct_gap_at": "zone-boundary point k = (0, 1, 0.5)", "band_gap_with_spin_orbit_eV": 4.99}, "structure": {"cell": {"a": 7.415, "b": 9.676, "c": 4.862, "beta": 100.67}, "sites": [["Sr", "4b", 0, 0.1964, 0], ["V", "2a", 0.2993, 0, 0.5773], ["P", "2a", 0.7253, 0, 0.412], ["O", "2a", 0.1497, 0, 0.2742], ["O", "2a", 0.5287, 0, 0.5021], ["O", "2a", 0.8671, 0, 0.6824], ["O", "4b", 0.2346, 0.3686, 0.2395], ["O", "4b", 0.267, 0.1428, 0.7602]], "relaxed_in": "r²SCAN", "starting_structure": "a calculated one from the Open Quantum Materials Database"}, "ground_state": {"method": "r²SCAN", "program": "dft", "energy_above_hull_meV_per_atom": 37, "band_gap_eV": 3.69, "magnetic_order": "none"}, "notes_on_the_results": {"notes": ["Spin–orbit coupling doesn't change the gap in r²SCAN on this structure, and so is taken not to change HSE06's."], "on_the_method": {"known_error": "In our tests on 35 oxides of early transition metals to which it gave over 4 eV, HSE06's gap was always wider than the measured one, mostly an edge of absorption, by 1.0 eV on average."}}, "run_times": {"this_property": ["HSE06 single point with band energies (11 atoms, 36 k-points, bands at 6 k-points): 26 s on 16 vCPUs (AMD EPYC).", "r²SCAN+SOC single point with band energies (11 atoms, 48 k-points, with a search for the band edges over many further k-points): 24 s on 16 vCPUs (AMD EPYC).", "Together these used 13 vCPU-minutes.", "Of these, the runs added for a study of the band edges with spin–orbit coupling (methods run: r²SCAN+SOC) used 6.4 vCPU-minutes.", "A calculation may also rest on runs that weren't added for it."]}}